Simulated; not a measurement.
{"formula": "CoNi2ZnN", "space_group": "P4/mmm", "property": "electric field gradients and quadrupole couplings", "method": {"name": "r²SCAN", "program": "our DFT code", "known_error": "In our tests on 74 crystals, none a known magnet or with a U, 83 quadrupole couplings lay typically 10% from the measured ones, but small ones can be far off, and in four salts with nearly degenerate d orbitals Fe's Mössbauer splittings were mostly 1.6 to 3 times too large."}, "notes": ["The gradients are for atoms at rest. Vzz is the tensor's principal value of largest size. A coupling is the size of eQVzz/h, for the isotope's tabulated quadrupole moment Q (Stone, IAEA, INDC(NDS)-0833, 2021).", "The gradient at Ni is less sure than the known error says. In our repeats of gradients over 0.3 × 10²¹ V/m² that passed our other checks, our DFT code's and VASP's sizes differed by over a quarter at 17 of 48 sites of Ni and 12 of 44 of Ir, against 4% of all others.", "The gradients are those of the magnetic state, whose order, uneven filling of the orbitals or slight distortion can give a site a gradient or an asymmetry that the structure's symmetry forbids. Where it makes a site's atoms differ, the largest is given. An NQR line leaves out the hyperfine field of that order, which would split it.", "The remaining notes are on the crystal's structure and ground state.", "r²SCAN can give a metal moments that are too large, or that the real one lacks, and can choose the wrong order."], "caution": "Some of these results are doubtful; see the notes after them.", "values": {"sites": {"Co": {"Vzz_1e21_V_per_m2": 2.23, "asymmetry": 0.0, "Vzz_axis": "along c (towards a neighbouring N)", "isotope": "59Co", "quadrupole_coupling_size_MHz": 22.6, "highest_NQR_line_MHz": 4.85}, "Ni": {"Vzz_1e21_V_per_m2": -4.44, "asymmetry": 0.86, "isotope": "61Ni", "quadrupole_coupling_size_MHz": 17.4, "highest_NQR_line_MHz": 9.72}, "Zn": {"Vzz_1e21_V_per_m2": 0.6, "asymmetry": 0.0, "isotope": "67Zn", "quadrupole_coupling_size_MHz": 1.78, "highest_NQR_line_MHz": 0.535}, "N": {"Vzz_1e21_V_per_m2": -0.92, "asymmetry": 0.0, "isotope": "14N", "quadrupole_coupling_size_MHz": 0.454, "highest_NQR_line_MHz": 0.34}}}, "structure": {"cell": {"a": 3.753, "c": 3.681}, "sites": [["Co", "1a", 0, 0, 0], ["Ni", "2e", 0, 0.5, 0.5], ["Zn", "1c", 0.5, 0.5, 0], ["N", "1b", 0, 0, 0.5]], "relaxed_in": "r²SCAN", "starting_structure": "a calculated one from the Alexandria database"}, "ground_state": {"method": "r²SCAN", "program": "our DFT code", "energy_above_hull_meV_per_atom": 0, "magnetic_order": "ferromagnetic"}, "notes_on_the_results": {"notes": ["By Löwdin's projections, Co's d orbitals hold 7.82 electrons, and dxy + dx²−y² − (dxz + dyz)/2 − dz² is +0.60, with z along the axis of Vzz. These counts move charge from anions to cations, so they compare only between sites with like neighbours, and to about 0.03 electron. A positive imbalance makes Vzz more positive, but uneven p orbitals, which aren't counted, often outweigh it.", "At Ni, Zn and N, a coarser mesh of k-points may change the gradient by up to a quarter, or by 0.04 × 10²¹ V/m² where it is small.", "Where the asymmetry is near 1, Vzz's sign and axis say little."]}, "run_times": {"this_property": ["Our DFT code, r²SCAN single point with electric field gradients (5 atoms, 7,260 k-points, spin-polarised): 41 s on 16 vCPUs (AMD EPYC).", "Our DFT code, r²SCAN single point with electric field gradients (5 atoms, 3,528 k-points, spin-polarised): 89 s on 4 vCPUs (AMD EPYC).", "Our DFT code, r²SCAN single point (5 atoms, 1,694 k-points, spin-polarised): 44 s on 4 vCPUs (AMD EPYC).", "Together these used 20 vCPU-minutes."]}}